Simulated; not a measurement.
{"formula": "La2Pd4CuSi3", "space_group": "P-4m2", "property": "orbital make-up of the electronic states", "method": {"name": "r²SCAN, with Löwdin's projections of the states", "program": "our DFT code", "known_error": "In our tests on 61 crystals, our DFT code and VASP agreed within 0.05 eV on a centre and 1 point on a share nine times in ten, but another choice of orbitals often changes a share by 10 to 60% of itself, and typically moves a centre by 0.1 eV, or by 0.3 for an early metal's d and 0.7 for a metal's p."}, "notes": ["Our DFT code projects the states on free atoms' orbitals, made orthogonal by Löwdin's method, and our own script averages over energy, so counts and shares are approximate.", "A shell's centre is the mean energy of the middle 80% of its filled states, over all its element's atoms, and its marks are the means around their 10% and 90% points. Its count includes its share of the bonds, so a formally empty shell has one too.", "Energies are from the Fermi level, and states are counted down to −12 eV, or −17 for La 5d and Si 3p. A shell may have gaps between its marks, so its centre is a mean and needn't be a level. Weight in a distant band can pull a mark far out, and the centre too.", "Densities of states are of both spins, and are converged to about 5%, except beside narrow peaks and in dips. Those at the Fermi level are averaged over about 0.1 eV, so beside a steep edge they take in its tail.", "The rest of the states lies in shells that aren't named, such as most elements' outer s, or in no orbital, as between the atoms. Most metals' empty p shells aren't projected on, so their neighbours' counts and shares take in part of that weight.", "The d shell of La is wide enough to take in part of the neighbours' states, so its weight in the filled states and at the Fermi level can be too high.", "The f shell of La is empty in the free atom, so its count is mixed in from other states, and its weight in the filled states and at the Fermi level depends much on the projection."], "structure": {"cell": {"a": 4.319, "c": 9.841}, "sites": [["La", "2g", 0, 0.5, 0.2582], ["Pd", "1a", 0, 0, 0], ["Pd", "1b", 0.5, 0.5, 0], ["Pd", "2g", 0, 0.5, 0.6282], ["Cu", "1c", 0.5, 0.5, 0.5], ["Si", "1d", 0, 0, 0.5], ["Si", "2g", 0, 0.5, 0.8744]], "relaxed_in": "r²SCAN", "starting_structure": "a calculated one from the Alexandria database"}, "values": {"filled_shells": {"La 5d": {"electrons_per_atom": 2.1, "centre_eV": -2.57, "lower_mark_eV": -7.0, "upper_mark_eV": -0.3}, "La 4f": {"electrons_per_atom": 0.2, "centre_eV": -2.11, "lower_mark_eV": -5.1, "upper_mark_eV": -0.2}, "Pd 4d": {"electrons_per_atom": 9.2, "centre_eV": -3.76, "lower_mark_eV": -5.1, "upper_mark_eV": -1.9}, "Cu 3d": {"electrons_per_atom": 9.7, "centre_eV": -2.69, "lower_mark_eV": -4.1, "upper_mark_eV": -1.6}, "Si 3p": {"electrons_per_atom": 2.9, "centre_eV": -3.1, "lower_mark_eV": -5.4, "upper_mark_eV": -0.4}}, "states_at_the_fermi_level_per_eV_per_atom": 0.5, "mean_states_per_eV_per_atom_in_ranges_from_the_fermi_level": {"−1.5 to 0 eV": 0.56, "−0.3 to 0 eV": 0.53, "0 to 0.3 eV": 0.47, "0 to 1.5 eV": 0.44}, "shares_at_the_fermi_level_percent": {"Si 3p": 32, "La 5d": 28, "Pd 4d": 21, "La 4f": 3, "Cu 3d": 3, "the rest": 13}, "states_at_the_fermi_level_per_eV_per_atom_of_its_element": {"La 5d": 0.68, "La 4f": 0.079, "Pd 4d": 0.26, "Cu 3d": 0.14, "Si 3p": 0.53}}, "ground_state": {"method": "r²SCAN", "program": "our DFT code", "energy_above_hull_meV_per_atom": 14, "magnetic_order": "none"}, "notes_on_the_results": {"notes": ["Within 1.5 eV of the Fermi level the density of states, per eV and atom and averaged over about 0.1 eV, is highest (0.76) at the lower end of that range. Within 1.5 eV of the Fermi level it is lowest (0.34) at +0.75 eV."]}, "run_times": {"this_property": ["Our DFT code, r²SCAN single point with density of states (10 atoms, 256 k-points, 1,575-point k-mesh for the density of states): 33 s on 16 vCPUs (AMD EPYC)."]}}